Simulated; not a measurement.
{"formula": "Pd12Au6Sn", "space_group": "R-3", "property": "Bader charges", "method": {"name": "r²SCAN, with Bader's analysis of the density", "program": "our DFT code", "known_error": "In our tests on over 100 crystals, our DFT code's and VASP's mean charges of an element differed by 0.01 e in the median, and by about 0.3 e at most, in perchlorates, where our DFT code's match a calculation with all the electrons."}, "notes": ["A Bader charge is not an oxidation state: in a salt it's usually smaller, and in an alloy it also counts how the atoms share the space.", "Our own script averages the atoms' charges, and gives any maximum of the density on a bond between two like atoms of a non-metal or metalloid to those atoms.", "Electrons between the atoms, as in an electride, count as an atom's unless the density has a maximum there.", "The values leave out spin–orbit coupling."], "structure": {"cell": {"a": 12.295, "c": 6.931}, "sites": [["Pd", "18f", 0.0176, 0.1391, 0.6683], ["Pd", "18f", 0.072, 0.5617, 0.6663], ["Au", "18f", 0.0339, 0.2791, 0.3341], ["Sn", "3a", 0, 0, 0]], "relaxed_in": "r²SCAN", "starting_structure": "a calculated one from the Alexandria database"}, "values": {"mean_charges_e": {"Pd": -0.03, "Au": -0.11, "Sn": 0.95}, "mean_basin_volumes_Å3": {"Pd": 15.3, "Au": 17.2, "Sn": 15.1}}, "ground_state": {"method": "r²SCAN", "program": "our DFT code", "energy_above_hull_meV_per_atom": 3, "magnetic_order": "none"}, "run_times": {"this_property": ["Our DFT code, r²SCAN single point with Bader charges (19 atoms, 7×7×7 k-mesh): 45 s on 16 vCPUs (Intel Xeon)."]}}